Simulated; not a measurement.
{"formula": "Rb2Eu(CO3)2", "space_group": "R-3m", "property": "relaxed structure and formation energy", "method": {"name": "r²SCAN", "program": "dft", "known_error": "On oxides and halides in our tests, it missed measured formation enthalpies by 0.07 eV per atom and volumes by 1% on average. Its competing phases and elements may have used any of our builds. Put on one zero, their energies agreed within 0.13 meV per atom in nine of ten, but about one magnetic run in fifty ended in another state."}, "notes": ["A learned potential took the relaxation's first steps, and DFT finished it. No distortion of lower symmetry was looked for, except any that an order of spins or orbitals brings, so the crystal may be unstable against one.", "The hull is built from a list of measured and predicted phases of these elements, in the same method. Most of those were relaxed by a learned potential and then loosely by DFT, which in a few left the potential's cell as it was.", "Our list of phases has no other structure of this formula, so none was compared.", "r²SCAN can make the volume of a compound of divalent Eu 5% too small.", "r²SCAN can choose the wrong magnetic order, or give one to a crystal that really has none."], "caution": "Some of these results are doubtful; see the notes after them.", "values": {"formation_energy_eV_per_atom": -2.111, "energy_above_hull_meV_per_atom": 4, "cohesive_energy_eV_per_atom": 5.38, "band_gap_eV": 0.68, "gap_is_direct": true, "least_direct_gap_eV": 0.68, "density_g_per_cm3": 4.24, "volume_Å3_per_atom": 15.76, "magnetic_order": "ferromagnetic", "kind_of_order_is_decided_in_this_method": false, "net_moment_μB_per_formula_unit": 7.0, "dimensions_of_bonding": 3, "is_polar": false, "nearest_neighbours_Å": {"C–O": 1.29, "Eu–O": 2.47, "Rb–O": 2.95}, "neighbours": {"Rb": "9 O (6 at 2.95 and 3 at 3.14 Å)", "Eu": "6 O at 2.47 Å [EuO₆ octahedron, angles 86 to 94°]", "C": "3 O at 1.29 Å", "O": "1 C at 1.29 Å, 1 Eu at 2.47 Å and 3 Rb (2 at 2.95 and 1 at 3.14 Å)"}, "shortest_distances_of_other_pairs_Å": {"Rb–C": 3.35, "Rb–Rb": 3.6, "Rb–Eu": 3.98}, "lowest_mixture_of_other_formulas": [{"formula": "Rb2CO3", "space_group": "P2_1/c", "share_of_atoms": 0.545, "formation_energy_eV_per_atom": -1.885, "structure_is_from": "the Materials Project"}, {"formula": "EuCO3", "space_group": "Pnma", "share_of_atoms": 0.455, "formation_energy_eV_per_atom": -2.392, "structure_is_from": "the Materials Project"}], "energy_above_that_mixture_meV_per_atom": 4}, "structure": {"cell": {"a": 5.604, "c": 19.13}, "sites": [["Rb", "6c", 0, 0, 0.2081], ["Eu", "3a", 0, 0, 0], ["C", "6c", 0, 0, 0.4126], ["O", "18h", 0.133, 0.867, 0.5872]], "relaxed_in": "r²SCAN", "before_relaxation": {"source": "a calculated one, made by putting other elements into a structure from the Materials Project or the Crystallography Open Database and relaxing it with the learned potential PET-OMat", "space_group": "R-3m", "cell": {"a": 5.62, "c": 20.033}, "sites": [["Rb", "6c", 0, 0, 0.2076], ["Eu", "3a", 0, 0, 0], ["C", "6c", 0, 0, 0.411], ["O", "18h", 0.134, 0.866, 0.5888]]}}, "notes_on_the_results": {"notes": ["The lowest orders that were compared lie within 1 meV per magnetic atom of each other, so in this method the crystal would order only below about 10 K, if at all, unless other pairs of spins couple more strongly.", "Through its 6 O, Eu shares corners with 6 C. Through its 3 O, C shares corners with 3 Eu. That count leaves out Rb.", "The formation energy is relative to bcc Rb, distorted bcc Eu (antiferromagnetic in r²SCAN), graphite and O₂ molecules.", "The magnetic order is undecided, since the lowest states are too close to rank with confidence.", "The gap depends on the order: in r²SCAN and on the same k-points, another state, with opposed spins and no net moment, has a gap that is 0.07 eV wider.", "The band gap is direct, at Γ. Both edges of the gap belong to the majority spin. The valence bands are as high at a point near k = (0.36, 0.27, 0.5), to within 0.01 eV. r²SCAN puts europium's filled 4f states too high, so the real gap may be much wider than r²SCAN's. Here k is in the reciprocal axes of the conventional cell."]}, "run_times": {"relaxation_and_ground_state": ["r²SCAN single point, 8 runs (spin-polarised): from 10 s (11 atoms, 128 k-points, light settings) to 38 s (11 atoms, 242 k-points) on 4 vCPUs (Intel Xeon), summing to 3.1 min.", "r²SCAN single point, 3 runs (22 atoms, spin-polarised): from 9 s (64 k-points, light settings) to 17 s (54 k-points, light settings) on 16 vCPUs (Intel Xeon), summing to 36 s.", "r²SCAN relaxation (11 atoms, 128 k-points, spin-polarised, 6 steps): 12 s on 16 vCPUs (Intel Xeon).", "r²SCAN single point with band energies, 2 runs (11 atoms, 242 k-points, spin-polarised): 13 s (bands at 25 k-points) and 15 s (bands at 91 k-points) on 16 vCPUs (Intel Xeon).", "Together these used 33 vCPU-minutes."]}}